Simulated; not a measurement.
{"film": "amorphous In–Y oxide (In:Y = 5:1)", "atoms_in_a_cell": {"In": 50, "Y": 10, "O": 90}, "method": "Plane-wave PAW calculations in our DFT code, on periodic amorphous cells of 52 to 72 metal atoms, which a learned potential quenched and r²SCAN relaxed. The other methods are single points there, and the nuclei are at rest. DD-PBE0 has 1/ε∞ of exact exchange, and HISS is a double range-separated hybrid. DD-RSH-CAM has Thomas and Fermi's range here, counting any filled outer d shells, which isn't fitted to ε(q) as the published method's is. In the gaps that share is 0.248 and that range 1.25 Å⁻¹, while for ε∞ DD-PBE0's share is 1.11 over r²SCAN's ε∞ of the cell. The structures are from the one k-point (¼, ¼, ¼), and the levels and masses from a 2×2×2 mesh that includes Γ. Permittivities are by perturbation theory, with the field on a shifted 2×2×2 mesh in r²SCAN, and at that one k-point in DD-PBE0, which lowered a hybrid's ε∞ by 1% in a cell of InGaZnO₄. The middle of the smooth cutoff is at 540 eV, or 510 in the hybrids and 570 in TASK, and the ageing's trials were at 330.", "film's_making": "The film is modelled by 6 cubic and periodic cells of 150 atoms, with no surface and no hydrogen of their own. They're fully oxidised (In at +3, Y at +3), so no cation dopes them, and they have no carriers. A learned potential cooled each from a melt, at 30 K/ps from 1,900 to 700 K, at no pressure. Its cations began mixed at random, and cells so small can't show whether they would separate. 2 more of this film's cells were dropped for beginning to crystallise. r²SCAN relaxed the cells to zero pressure, though a cube keeps a shear stress, mostly of 1 to 2 GPa, and aged them: it put a vacancy (neutral, and +2) or a proton at each O, or a hydride beside each metal atom, relaxed, undid that and relaxed again, and kept forms that were over 0.04 eV lower with no O–O or metal–metal bond. A wider search can still find lower ones. A sputtered or ALD film isn't made so, and its structure may differ.", "definitions": "The gap is from the highest filled level to the lowest empty one. The former is a localised tail state, so it isn't a Tauc gap. An edge's zero is the electrostatic potential within 0.5 Å of the O nuclei, less the free atom's, as a mean. It depends on the PAW datasets, so only changes between films in one method mean anything. Those aren't band offsets, since the zero moves with O's neighbours, as a core level does. The mass is the mean of three at the conduction band's minimum, with no carriers. The ions' part is harmonic and at fixed strain, and one soft mode can raise it greatly, so a film's is its cells' median. A metal atom is bonded to each O within 2.65 Å for In and 2.95 Å for Y. The number of atoms that a state is spread over is the inverse of the sum of their shares' squares. Bragg strength is the mean of the three largest |⟨exp(ik·r)⟩|², and crystal-like atoms are counted by Steinhardt's q₆, each for the more ordered of the cations and the anions. A cell that passed 0.35 or 25% was dropped.", "known_errors": "The following tests are of the same methods in amorphous In–Ga–Zn oxides, and not in this film. In one cell of InGaZnO₄, Γ alone gave gaps within 0.05 eV (1.1%) of this mesh's in r²SCAN, TASK, HSE06, PBE0, DD-RSH-CAM and G₀W₀, and finer meshes raised r²SCAN's ε∞ by 0.4%. G₀W₀'s gap there, at Γ, was 21% wider from HSE06 than from r²SCAN. Before any ageing, eight cells of InGaZnO₄ that were three times as large had mean gaps at Γ 11 ± 4% narrower in r²SCAN and 7 ± 2% in HSE06 than eight of 168 atoms (with standard errors). So the gap isn't converged in size, probably since a larger cell holds a deeper tail state. In r²SCAN those cells were 1.3 ± 0.8% denser, and their mean bonds 0.1 to 0.2% longer. For ten cells drawn at random across the films, r²SCAN in VASP (at 600 eV, with its own PAW datasets) gave gaps at Γ 1.2 to 2.7% narrower than our DFT code's, and pressures of 0.8 to 1.1 GPa, which our DFT code's stiffnesses turn into 0.8 to 1.2% more volume. With harder datasets, at 750 eV and Γ alone, one of them had −0.6 GPa.", "lab_check": "Measured amorphous oxides with Sn, Si or Mg were compared with the nearest of our films, or with a mean of two. Films with W, Al, Hf or any other added cation weren't checked, nor were any masses, edges or permittivities. Four densities, of In–Si and In–Sn oxides, were 7.2% off in r²SCAN (root mean square), and their changes by 60% of the measured ones, which misses our bars of 5 and 50%. In–Si's three were 5 to 9% too high and In–Sn's 4% too low, but they were measured in different ways. With no bar set, ours were 16 and 21% denser than an ALD Sn–Zn oxide and SnO₂ from solution. The peaks of nine In–O, Sn–O and Zn–O bond lengths were 0.8% off (root mean square), within our bar of 2%. Against six measured gaps of oxides with Sn or Mg, HSE06's were 17 to 45% too narrow (31% on average), which misses our bar of 15%, r²SCAN's 63% and TASK's 36%, while DD-RSH-CAM's were on average 18% too wide. HISS's and DD-PBE0's were 12 and 15% off, either way (root mean squares). No method gave the changes from film to film better than guessing none, though the papers' ways of reading a gap differ by about as much as their films do. A measured gap is an extrapolated onset, which leaves out the tail states that set these.", "cell": 2, "structure_in_r²SCAN": {"cube's_side_Å": 12.6419, "positions_Å": ["In 7.755 10.474 3.171", "In 11.807 4.558 7.050", "In 5.407 10.069 8.594", "In 11.207 4.826 0.313", "In 0.787 3.731 4.432", "In 5.600 3.252 7.148", "In 0.932 5.734 10.410", "In 8.220 1.199 3.724", "In 3.856 5.280 11.274", "In 6.861 4.981 4.297", "In 1.689 0.416 5.213", "In 2.650 4.749 7.702", "In 7.143 3.435 10.675", "In 1.647 4.407 1.289", "In 7.757 3.486 1.519", "In 1.979 10.731 12.530", "In 10.614 3.695 9.791", "In 0.649 2.073 11.617", "In 8.246 9.788 9.964", "In 10.811 9.601 4.119", "In 8.825 7.294 2.226", "In 10.317 3.833 3.383", "In 3.409 9.883 5.638", "In 7.382 12.573 0.195", "In 7.382 8.632 5.908", "In 8.503 6.401 11.473", "In 7.799 5.518 7.716", "In 1.909 12.045 9.609", "In 11.771 10.294 10.139", "In 8.981 2.185 7.298", "In 6.597 0.706 9.114", "In 2.806 7.471 0.583", "In 8.728 11.525 6.780", "In 4.420 2.256 0.573", "In 12.227 8.057 0.289", "In 10.934 0.048 4.592", "In 9.962 6.588 5.640", "In 3.913 0.576 7.357", "In 3.638 2.531 9.789", "In 5.642 12.128 5.223", "In 5.013 8.444 3.438", "In 5.890 7.029 9.642", "In 10.432 1.295 1.310", "In 9.806 10.506 0.532", "In 4.796 6.948 6.890", "In 3.100 5.998 3.992", "In 4.437 11.707 1.883", "In 12.219 6.484 2.914", "In 1.567 0.947 1.857", "In 4.503 11.861 11.108", "Y 2.246 8.604 9.312", "Y 9.634 0.579 10.385", "Y 5.760 5.872 1.153", "Y 0.079 10.648 6.796", "Y 11.084 7.186 9.005", "Y 1.089 9.887 3.191", "Y 4.496 2.451 3.780", "Y 0.110 1.397 8.072", "Y 1.099 7.438 6.197", "Y 6.157 9.168 12.616", "O 9.433 9.376 2.269", "O 4.642 10.670 3.791", "O 5.281 0.393 0.068", "O 5.574 3.466 1.902", "O 2.640 4.033 3.285", "O 8.091 1.420 1.523", "O 6.175 0.925 3.863", "O 9.158 11.996 3.192", "O 1.591 6.594 8.388", "O 7.591 10.008 7.837", "O 9.945 3.442 1.238", "O 0.369 4.251 12.003", "O 10.608 6.732 0.932", "O 3.075 6.121 6.082", "O 7.635 3.663 6.806", "O 12.097 9.084 8.447", "O 4.726 8.000 1.352", "O 4.223 0.568 9.479", "O 10.576 11.005 5.970", "O 1.483 9.032 0.904", "O 12.463 1.187 0.704", "O 10.085 5.088 11.223", "O 10.969 2.708 7.767", "O 7.345 10.830 5.256", "O 3.721 1.052 2.215", "O 11.428 3.999 5.083", "O 3.579 2.762 7.651", "O 7.134 8.479 3.470", "O 7.590 5.560 2.393", "O 11.441 1.892 10.523", "O 5.301 3.924 5.175", "O 3.726 0.879 5.238", "O 1.780 11.033 5.011", "O 1.582 1.741 9.772", "O 12.462 12.001 8.944", "O 6.307 11.480 9.947", "O 5.989 0.958 7.007", "O 5.927 2.700 9.184", "O 1.180 10.167 10.632", "O 10.194 6.112 3.592", "O 9.280 7.911 10.131", "O 6.366 8.918 10.397", "O 12.047 8.507 2.573", "O 9.412 8.557 5.314", "O 7.832 6.275 5.579", "O 12.418 0.409 6.081", "O 1.938 0.010 7.495", "O 12.598 9.046 5.192", "O 9.088 0.827 5.678", "O 11.810 6.647 6.648", "O 4.904 5.238 8.099", "O 0.978 5.981 4.382", "O 4.171 10.434 0.027", "O 1.077 3.672 6.656", "O 6.484 11.027 1.578", "O 3.548 10.559 9.618", "O 12.328 4.348 2.350", "O 8.591 0.340 8.336", "O 6.788 7.361 7.680", "O 2.578 4.412 9.881", "O 8.236 3.361 3.701", "O 2.111 11.545 1.884", "O 2.846 8.307 4.015", "O 4.710 3.330 11.455", "O 11.960 11.259 3.405", "O 3.485 5.395 0.730", "O 10.530 1.688 3.333", "O 7.578 1.186 11.108", "O 0.971 6.455 1.203", "O 5.385 6.587 11.619", "O 9.862 11.075 9.943", "O 8.810 2.798 9.468", "O 5.210 8.546 5.633", "O 7.604 7.471 0.421", "O 12.305 7.324 10.915", "O 9.818 5.670 7.687", "O 7.348 4.551 12.411", "O 1.078 1.728 3.738", "O 4.356 8.145 8.598", "O 2.035 9.257 7.153", "O 2.251 2.539 0.471", "O 11.486 9.887 12.244", "O 12.075 4.995 9.123", "O 2.566 7.054 11.139", "O 4.631 11.146 6.854", "O 9.751 12.534 12.598", "O 7.987 10.469 12.126", "O 7.385 5.497 9.818", "O 2.388 12.557 11.635", "O 5.088 6.235 3.452"], "greatest_shear_stress_from_being_held_cubic_GPa": 2.1}, "network_in_r²SCAN": {"percent_of_atoms_by_their_number_of_bonds": {"In": {"4": 2, "5": 40, "6": 54, "7": 4}, "Y": {"6": 40, "7": 40, "8": 20}, "O": {"3": 18, "4": 78, "5": 4}}, "bonds'_quartiles_Å": {"In–O": [2.111, 2.157, 2.244], "Y–O": [2.263, 2.328, 2.455]}, "percent_of_linked_polyhedra_that_share": {"a corner": 65, "an edge": 31, "a face": 4}, "radius_of_a_cell's_widest_void_to_the_nuclei_Å": 2.4, "Bragg_strength": 0.27, "percent_of_crystal-like_atoms": 11, "mean_Bader_charges_e": {"In": 1.92, "Y": 2.25, "O": -1.32}}, "edge_states_in_HSE06": {"highest_filled": {"atoms_that_it_is_spread_over": 5, "percent_on": {"In": 4, "Y": 2, "O": 94}}, "lowest_empty": {"atoms_that_it_is_spread_over": 136, "percent_on": {"In": 41, "Y": 3, "O": 56}}}, "warnings_on_these_values": ["permittivities: soft_polar_mode", "DD-PBE0's ε∞: coarse_field_mesh"], "values": {"gap, in eV": {"r²SCAN": 1.57, "TASK": 2.45, "HSE06": 2.49, "HISS": 3.36, "DD-PBE0": 3.17, "DD-RSH-CAM": 3.86}, "valence edge against a reference at the O atoms, in eV": {"r²SCAN": -10.62, "TASK": -11.17, "HSE06": -11.31, "HISS": -12.35, "DD-PBE0": -11.71, "DD-RSH-CAM": -12.44}, "conduction edge against a reference at the O atoms, in eV": {"r²SCAN": -9.05, "TASK": -8.72, "HSE06": -8.83, "HISS": -8.98, "DD-PBE0": -8.54, "DD-RSH-CAM": -8.59}, "electron's effective mass, in m₀": {"r²SCAN": 0.252, "TASK": 0.302, "HSE06": 0.265}, "optical permittivity ε∞": {"r²SCAN": 4.41, "DD-PBE0": 4.02}, "ions' part of the static permittivity": {"r²SCAN": 12.9}, "density, in g/cm³": {"r²SCAN": 6.63}, "mean In–O bond, in Å": {"r²SCAN": 2.187}, "mean Y–O bond, in Å": {"r²SCAN": 2.379}, "mean number of bonds of In": {"r²SCAN": 5.6}, "mean number of bonds of Y": {"r²SCAN": 6.8}, "mean number of bonds of O": {"r²SCAN": 3.87}}, "ageing_in_r²SCAN": {"trials": 330, "distinct_lower_forms_found,_summed_over_their_rounds": 0, "lower_forms_taken": 0, "each_cell's_fall_in_energy_eV": [0.0], "like_trials_afterwards_at_random_sites": 24, "falls_of_over_0.04_eV_in_those": []}, "note_on_the_runs": "A run of the ageing, or of its test, holds up to about 50 relaxations, of which only the longest gives the steps and atoms below. A figure in a warning there is one run's.", "run_times": ["anneals by molecular dynamics, and relaxations with a learned potential, and not DFT, 3 runs (150 atoms): 84 to 1,013 s each on one shared H100.", "r²SCAN relaxation of the atoms and the volume, in our DFT code (150 atoms): 73 s on 16 vCPUs (Intel Xeon).", "rough r²SCAN relaxations that age the cell, in our DFT code, 110 runs (149 to 151 atoms): 195 to 1,978 s each on 8 vCPUs (AMD EPYC, Intel Xeon).", "permittivities by perturbation theory, in r²SCAN and then DD-PBE0, in our DFT code (150 atoms): 67 s on one H100.", "single points in r²SCAN, TASK, HSE06, HISS, DD-PBE0, DD-RSH-CAM, with the search for lower states, in our DFT code (150 atoms): 3,150 s on 32 vCPUs (AMD EPYC).", "effective masses by perturbation theory, in r²SCAN, TASK and HSE06, in our DFT code (150 atoms): 799 s on 32 vCPUs (Intel Xeon).", "r²SCAN relaxations that test the cell's ageing, in our DFT code (149 atoms): 2,383 s on 16 vCPUs (AMD EPYC)."]}